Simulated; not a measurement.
{"formula": "RhPtSb", "space_group": "F-43m", "property": "Mössbauer parameters", "of": {"nucleus": "121Sb"}, "method": {"name": "r²SCAN", "program": "dft", "known_error": "In our tests its isomer shifts missed 16 measured ones by 0.5 mm/s on average, and its quadrupole couplings missed 83 measured ones of various elements, three of them Sb's, by 10% in the median."}, "notes": ["The parameters are for atoms at rest. Velocities are for the γ ray of 37.13 keV.", "The isomer shift is against InSb, from the density at the nucleus by a straight line that is fitted to the measured shifts of 16 sites. In our tests that line put InSb itself at +0.47 mm/s, and not at zero. How well it ranks similar crystals hasn't been tested.", "The values leave out spin–orbit coupling."], "structure": {"cell": {"a": 6.071}, "sites": [["Rh", "4a", 0, 0, 0], ["Pt", "4b", 0.5, 0.5, 0.5], ["Sb", "4c", 0.25, 0.25, 0.25]], "relaxed_in": "r²SCAN", "starting_structure": "a calculated one from the Open Quantum Materials Database"}, "values": {"sites": {"Sb": {"isomer_shift_mm_per_s": 3.2, "quadrupole_coupling_mm_per_s": 0}}}, "ground_state": {"method": "r²SCAN", "program": "dft", "energy_above_hull_meV_per_atom": 68, "magnetic_order": "none"}, "notes_on_the_results": {"notes": ["By Löwdin's projections, Sb's valence shell holds 1.51 s and 3.32 p electrons. These counts move charge from anions to cations, so they compare only between sites with like neighbours, and to about 0.03 electron. In a few test crystals an s electron was worth about −19 mm/s of shift, and a p electron +1."]}, "run_times": {"this_property": ["r²SCAN single point with electric field gradients, 2 runs (3 atoms): 17 s (19×19×19 k-mesh) and 37 s (26×26×26 k-mesh) on 4 vCPUs (Intel Xeon).", "r²SCAN single point (3 atoms, 16×16×16 k-mesh): 19 s on 4 vCPUs (Intel Xeon).", "Together these used 4.9 vCPU-minutes."]}}